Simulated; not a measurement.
{"formula": "Ba2SiO4", "space_group": "Pnma", "property": "relaxed structure and ground state", "method": {"name": "B3LYP", "program": "dft", "in_general": "The crystal is relaxed with density functional theory in a plane-wave PAW code, using B3LYP, a hybrid functional that was fitted to molecules, with a fifth of exact exchange, with spin. DFT starts from a learned potential's guess (PET-MAD or PET-OMat) where that lies near the starting structure, and from the starting structure too where the guess goes far. A few collinear magnetic orders are tried wherever a moment survives, and the relaxation keeps the starting symmetry unless such an order lowers it. All this is at 0 K, for perfectly ordered crystals, without zero-point energy, spin–orbit coupling, a Hubbard U or long-range dispersion forces. Here r²SCAN relaxes each crystal first and searches its magnetic orders. B3LYP then relaxes it again on a coarser k-mesh, and its energy is corrected to the usual mesh by the change that r²SCAN shows between the two. In HSE06, where we tested it, that leaves an error of about 2 meV per atom in an insulator, and up to 20 in a metal. Where both functionals give a crystal no moments and a gap of over 0.15 eV, and r²SCAN shows that the coarser mesh displaces its structure, that is corrected in the same way."}, "values": {"volume_Å3_per_atom": 16.62, "density_g_per_cm3": 5.24, "formation_energy_eV_per_atom": -3.223, "band_gap_eV": 6.64, "least_direct_gap_eV": 6.64, "magnetic_order": "none"}, "structure": {"cell": {"a": 7.568, "b": 5.901, "c": 10.418}, "sites": [["Ba", "4c", 0.0023, 0.25, 0.1967], ["Ba", "4c", 0.3347, 0.25, 0.9206], ["Si", "4c", 0.2751, 0.25, 0.5807], ["O", "4c", 0.1912, 0.25, 0.4339], ["O", "4c", 0.4904, 0.25, 0.5779], ["O", "8d", 0.2009, 0.0218, 0.6522]], "relaxed_in": "B3LYP", "starting_structure": "a calculated one from the Materials Project", "before_relaxation": {"space_group": "Pnma", "cell": {"a": 7.559, "b": 5.828, "c": 10.284}, "sites": [["Ba", "4c", 0.0081, 0.25, 0.1937], ["Ba", "4c", 0.3398, 0.25, 0.9149], ["Si", "4c", 0.2717, 0.25, 0.5801], ["O", "4c", 0.1927, 0.25, 0.4303], ["O", "4c", 0.4873, 0.25, 0.5839], ["O", "8d", 0.1935, 0.0198, 0.6509]]}}, "notes_on_the_results": {"notes": ["Relaxed Ba₂SiO₄: space group Pnma, 28 atoms in the primitive cell, 16.62 Å³ per atom, 5.24 g/cm³", "Neighbours: Ba1 has 9 O at 2.72 to 3.20 Å. Ba2 has 10 O at 2.61 to 3.26 Å [1 more O at 3.76 Å]. Si has 4 O (1 at 1.63, 2 at 1.64 and 1 at 1.66 Å) [SiO₄ tetrahedron]. O1 has 1 Si at 1.66 Å and 5 Ba at 2.72 to 3.10 Å. O2 has 1 Si at 1.63 Å and 4 Ba (1 at 2.61, 1 at 2.86 and 2 at 3.20 Å). O3 has 1 Si at 1.64 Å and 5 Ba at 2.72 to 3.26 Å. The shortest Ba–Si distance is 3.33 Å and Ba–Ba 3.82 Å.", "Formation energy: −3.223 eV per atom, from bcc Ba (space group Im-3m), Si (space group Fd-3m) and O₂ molecules.", "Magnetism: no moments.", "r²SCAN had relaxed the crystal to 15.99 Å³ per atom.", "Band gap (B3LYP): 6.64 eV, direct, at Γ. On this structure r²SCAN's gap is 5.28 eV, and direct."]}, "run_times": {"this_calculation": ["r²SCAN single point, 2 runs (28 atoms): 23 s (8 k-points) and 72 s (24 k-points, spin-polarised) on 4 vCPUs (Intel Xeon).", "r²SCAN single point, 2 runs (28 atoms): 12 s (80 k-points) and 16 s (90 k-points) on 16 vCPUs.", "r²SCAN relaxation (28 atoms, 24 k-points, 6 steps): 45 s on 16 vCPUs (AMD EPYC).", "B3LYP relaxation (28 atoms, 8 k-points, 8 steps): 3.9 min on 16 vCPUs (AMD EPYC).", "r²SCAN single point with band energies (28 atoms, 24 k-points, bands at 57 k-points): 12 s on 16 vCPUs (AMD EPYC).", "r²SCAN single point with band energies (28 atoms, 24 k-points, bands at 4 k-points): 26 s on 4 vCPUs (Intel Xeon).", "B3LYP single point (28 atoms, 18 k-points): 52 s on 16 vCPUs (AMD EPYC).", "Together these used 1.8 vCPU-hours."]}}